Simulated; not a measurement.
{"formula": "TlHgCl3", "space_group": "Pnma", "property": "relaxed structure and ground state", "method": {"name": "r²SCAN-L", "program": "VASP 6.6.1", "in_general": "The crystal is relaxed with density functional theory in VASP, a plane-wave PAW code, using r²SCAN-L, a meta-GGA functional that takes the density's Laplacian in place of the orbitals' kinetic energy, with spin. DFT starts from a learned potential's guess (PET-MAD or PET-OMat) where that lies near the starting structure, and from the starting structure too where the guess goes far. A few collinear magnetic orders are tried wherever a moment survives, and the relaxation keeps the starting symmetry unless such an order lowers it. All this is at 0 K, for perfectly ordered crystals, without zero-point energy, spin–orbit coupling, a Hubbard U or long-range dispersion forces. VASP gives the energies, forces and stresses, and our own optimiser moves the atoms and the cell, with the stress corrected for the finite cutoff. With moments it converges badly in VASP at these settings. In our tests on 16 small magnets a tenth of its runs failed, and only four crystals had a result after four or more hours on 16 CPUs. Four elements that it doesn't take here converged in it to energies that seem too low by over 0.1 eV per atom, and a compound could do the same.", "caveats": ["Spin–orbit coupling, which is left out, may narrow this gap. In our tests on 202 insulators with thallium, pooled over methods from PBE and r²SCAN to hybrids and G₀W₀, it took 0.15 eV off the gap in the median, and up to 1.0.", "In our tests this functional took one or more elements, which it isn't run on, to energies that seem too low by over 0.1 eV per atom. A compound could do the same."]}, "values": {"volume_Å3_per_atom": 28.54, "density_g_per_cm3": 5.95, "formation_energy_eV_per_atom": -0.96, "band_gap_eV": 2.82, "least_direct_gap_eV": 2.82, "magnetic_order": "none"}, "structure": {"cell": {"a": 9.197, "b": 4.384, "c": 14.158}, "sites": [["Tl", "4c", 0.0513, 0.25, 0.1657], ["Hg", "4c", 0.3285, 0.25, 0.9523], ["Cl", "4c", 0.2273, 0.25, 0.7947], ["Cl", "4c", 0.3443, 0.25, 0.515], ["Cl", "4c", 0.4558, 0.25, 0.1036]], "relaxed_in": "r²SCAN-L", "starting_structure": "a calculated one from the Materials Project", "before_relaxation": {"space_group": "Pnma", "cell": {"a": 9.248, "b": 4.37, "c": 14.073}, "sites": [["Tl", "4c", 0.048, 0.25, 0.1662], ["Hg", "4c", 0.3273, 0.25, 0.9534], ["Cl", "4c", 0.2277, 0.25, 0.7953], ["Cl", "4c", 0.3445, 0.25, 0.5162], ["Cl", "4c", 0.4571, 0.25, 0.1034]]}}, "notes_on_the_results": {"notes": ["Relaxed TlHgCl₃: space group Pnma, 20 atoms in the primitive cell, 28.54 Å³ per atom, 5.95 g/cm³", "Neighbours: Tl has 9 Cl at 3.19 to 3.82 Å. Hg has 6 Cl (2 at 2.42 to 2.44 and 4 at 2.85 to 3.06 Å, the nearest two 174° apart). Cl1 has 1 Hg at 2.42 Å and 4 Tl (2 at 3.42 and 2 at 3.51 Å). Cl2 has 2 Hg at 2.85 Å (101° apart) and 3 Tl (1 at 3.19 and 2 at 3.21 Å). Cl3 has 3 Hg (1 at 2.44 and 2 at 3.06 Å) and 2 Tl at 3.38 and 3.82 Å. The shortest Tl–Hg distance is 3.95 Å.", "Formation energy: −0.960 eV per atom, from hcp Tl (space group P6_3/mmc), fcc Hg (space group Fm-3m, not its usual form) and Cl₂ molecules.", "Magnetism: no moments survive from a start with parallel spins.", "Band gap (r²SCAN-L): 2.82 eV, direct, at the zone-boundary point k = (0, 0, 0.5). The valence bands are as high at a point near k = (0.17, 0, 0.11), to within 0.01 eV. Spin–orbit coupling, which is left out, may narrow this gap. In our tests on 202 insulators with thallium, pooled over methods from PBE and r²SCAN to hybrids and G₀W₀, it took 0.15 eV off the gap in the median, and up to 1.0. Here k is in the reciprocal axes of the conventional cell."]}, "run_times": {"this_calculation": ["VASP, r²SCAN-L single point (20 atoms, 12 k-points, spin-polarised, light settings): 13 min on 4 vCPUs (AMD EPYC).", "The learned potential PET-OMat, finite-difference Hessian to precondition DFT's relaxation, 2 runs (20 atoms): 9 to 12 s each on 4 vCPUs (Intel Xeon).", "VASP, r²SCAN-L relaxation, 2 runs (20 atoms, 3 steps): 19 min (12 k-points) and 23 min (48 k-points) on 16 vCPUs (AMD EPYC).", "VASP, r²SCAN-L single point with band energies (20 atoms, 16 k-points, bands at 100 k-points): 24 min on 16 vCPUs (AMD EPYC).", "Together these used 19 vCPU-hours."]}}